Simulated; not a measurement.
{"formula": "CaAg4F6", "space_group": "P1", "property": "electric field gradients and quadrupole couplings", "method": {"name": "r²SCAN", "program": "dft", "known_error": "In our tests on 74 crystals, 83 quadrupole couplings of various elements lay typically 10% from the measured ones, and within 25% four times in five, though small ones can be far off."}, "notes": ["The gradients are for atoms at rest. Vzz is the tensor's principal value of largest size. A coupling is the size of eQVzz/h, for the isotope's tabulated quadrupole moment Q (Stone, IAEA, INDC(NDS)-0833, 2021). A site's number counts its element's sites in the structure's order.", "The remaining notes are on the crystal's structure and ground state.", "r²SCAN puts Cu's and Ag's filled d levels too high, so such a compound's gap is typically 1 to 2 eV too narrow, and can close."], "caution": "Some of these results are doubtful; see the notes after them.", "values": {"sites": {"Ag1": {"Vzz_1e21_V_per_m2": -8.16, "asymmetry": 0.45}, "Ag2": {"Vzz_1e21_V_per_m2": -5.09, "asymmetry": 0.69}, "Ag3": {"Vzz_1e21_V_per_m2": -6.18, "asymmetry": 0.06}, "Ag4": {"Vzz_1e21_V_per_m2": 5.28, "asymmetry": 0.38}, "Ca": {"Vzz_1e21_V_per_m2": 0.97, "asymmetry": 0.47, "Vzz_axis": "along a", "isotope": "43Ca", "quadrupole_coupling_size_MHz": 0.956, "highest_NQR_line_MHz": 0.2}, "F1": {"Vzz_1e21_V_per_m2": 4.72, "asymmetry": 0.19}, "F2": {"Vzz_1e21_V_per_m2": -3.89, "asymmetry": 0.51}, "F3": {"Vzz_1e21_V_per_m2": -2.57, "asymmetry": 0.51}, "F4": {"Vzz_1e21_V_per_m2": -4.17, "asymmetry": 0.95}, "F5": {"Vzz_1e21_V_per_m2": 2.34, "asymmetry": 0.6}, "F6": {"Vzz_1e21_V_per_m2": 2.71, "asymmetry": 0.63}}}, "structure": {"cell": {"a": 3.437, "b": 6.645, "c": 7.071, "alpha": 94.15, "beta": 100.74, "gamma": 92.84}, "sites": [["Ag", "1a", 0, 0, 0], ["Ag", "1a", -0.1061, 0.3175, 0.67], ["Ag", "1a", 0.5626, 0.6066, 0.9673], ["Ag", "1a", 0.6394, 0.2778, 0.2509], ["Ca", "1a", 0.3336, 0.808, 0.514], ["F", "1a", -0.1791, 0.0037, 0.4287], ["F", "1a", 0.0619, 0.3574, 1.0188], ["F", "1a", 0.4541, 0.0646, 0.7659], ["F", "1a", 0.2067, 0.7574, 0.1833], ["F", "1a", 0.2684, 0.4583, 0.4538], ["F", "1a", 0.9, 0.7034, 0.7103]], "relaxed_in": "r²SCAN", "starting_structure": "a calculated one from the Alexandria database"}, "ground_state": {"method": "r²SCAN", "program": "dft", "energy_above_hull_meV_per_atom": 52, "magnetic_order": "none"}, "notes_on_the_results": {"notes": ["Where the asymmetry is near 1, Vzz's sign and axis say little.", "The remaining notes are on the crystal's structure and ground state.", "The crystal's relaxation moved far from the starting structure."]}, "run_times": {"this_property": ["r²SCAN single point with electric field gradients (11 atoms, 264 k-points): 13 s on 16 vCPUs (AMD EPYC)."]}}